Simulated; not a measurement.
{"material": "amorphous Si₇₃Mg₁₅Y₁₂ oxide", "family": "silicate glasses and oxynitrides", "design": {"base": "Si", "second": "Y", "second_percent": 12, "third": "Mg", "third_percent": 15, "fourth": null, "fourth_percent": 0, "nitrogen": 0}, "nominal_atomic_percent": {"Mg": 5.38, "O": 64.16, "Si": 26.16, "Y": 4.3}, "method": "One cell of this glass, which learned potentials quenched from the melt and DFT then relaxed. One cell's values scatter about the glass's. Springs kept the hot anions from pairing. So fast a quench leaves more disorder than a real glass has, and the composition may really crystallise or unmix. VASP then calculated the cells in r²SCAN+rVV10 at one k-point, without spin. A cell counts as relaxed if no force is over 0.15 eV/Å. A learned potential proposes how the ions follow a strain or a field, and directions in which it slides are pinned. That can leave one cell's modulus a fifth too high. The moduli are Voigt's averages, an upper bound. Neighbours are counted within 1.32 times the cation's usual distance to its three nearest anions, and their means are over the cations. The mean bond length averages each kind of bond's median. The formation energy is from the elements' crystals and molecules, whose runs had their own cutoff and k-meshes, with no correction. The electrons' responses are plain r²SCAN's. The spectrum is of independent electrons on a finer mesh, with the empty bands raised by HSE06's shift. Tauc's line is fitted where α is 30,000 to 200,000 per cm, and no gap is given where it ends well below the cells' lowest transitions. The index is at 633 nm, from ε∞ in a finite field, with that spectrum's dispersion.", "check_against_measurements": {"summary": "Against measurements on dense films and bulk glasses of oxides and oxynitrides, this method's mean error, and its root-mean-square error in a change, were: density 1% low and 5% (45 cases); Young's modulus 18% low and 21% (29 cases); index 1% high and 3% (34 cases); dielectric constant κ 3% low and 37% (76 cases); Tauc gap 13% low and 23% (31 cases, and 1 with no value). Over amorphous materials of all sorts, they were 1% high and 2% for 50 bond lengths, and 1% high and 13% for 53 coordination numbers. No formation energy or thermal conductivity was compared.", "properties": {"density": {"bar": "met", "least_change_taken_as_resolved": "12%"}, "Young's modulus": {"bar": "missed, with an error in a change of 21% (23% among films), against a bar of 11% and 64% for predicting no change", "least_change_taken_as_resolved": "26%"}, "refractive index": {"bar": "missed, with an error in a change of 4.1% among films, against a bar of 3.5% and 19% for predicting no change", "least_change_taken_as_resolved": "7%"}, "dielectric constant κ": {"bar": "missed, with an error in a change of 37% (45% among films), against a bar of 15% and 90% for predicting no change", "least_change_taken_as_resolved": "45%"}, "Tauc gap": {"bar": "missed, with an error in a change of 23%, against a bar of 9% and 39% for predicting no change", "least_change_taken_as_resolved": "26%"}, "mean bond length": {"bar": "missed, with an error in a change of 2.7% among films, against a bar of 2% and 22% for predicting no change", "least_change_taken_as_resolved": "4%"}, "mean coordination number": {"bar": "missed, with an error in a change of 13% (15% among films), against a bar of 10% and 69% for predicting no change", "least_change_taken_as_resolved": "17%"}}}, "atoms_in_the_cell": {"Mg": 5, "O": 63, "Si": 26, "Y": 4}, "density_g_per_cm3": 2.761, "youngs_modulus_gpa": 77.813, "mean_coordination": 4.371, "mean_bond_length_angstrom": 1.803, "formation_energy_ev_per_atom": -3.054, "static_dielectric_constant": 6.306, "refractive_index": 1.571, "tauc_gap_ev": 6.521, "bulk_modulus_gpa": 55.609, "shear_modulus_gpa": 30.713, "electronic_dielectric_constant": 2.435, "hse06_gap_between_levels_at_gamma_ev": 6.051, "failures": [], "structure_from_the_learned_potential": {"cubic_cell_side_angstrom": 11.066, "positions_angstrom": {"Mg": [[1.281, 6.429, 5.72], [0.361, 10.913, 3.971], [4.106, 0.286, 8.05], [1.937, 3.399, 7.533], [1.12, 2.757, 10.471]], "O": [[9.051, 3.118, 10.047], [10.873, 9.869, 10.073], [6.675, 10.18, 4.789], [9.359, 8.878, 2.424], [4.565, 6.438, 6.268], [1.015, 2.144, 1.419], [9.079, 9.16, 5.885], [11.041, 1.181, 10.438], [5.455, 2.745, 2.651], [4.53, 2.994, 0.273], [9.193, 2.658, 5.619], [2.502, 1.368, 7.439], [0.043, 4.617, 10.516], [4.812, 2.124, 8.845], [10.286, 0.246, 1.854], [6.327, 9.499, 10.884], [10.864, 7.235, 10.629], [5.223, 0.566, 1.12], [4.126, 7.479, 9.821], [9.472, 6.537, 3.689], [10.593, 6.069, 6.329], [1.497, 9.996, 2.729], [4.631, 8.992, 6.952], [8.24, 7.051, 7.24], [2.077, 6.03, 0.472], [7.309, 7.949, 3.906], [8.127, 4.883, 6.086], [5.392, 5.891, 1.079], [2.577, 9.006, 0.492], [7.79, 4.68, 0.645], [0.679, 2.412, 6.015], [5.593, 9.418, 2.388], [2.728, 1.262, 10.467], [7.79, 6.972, 1.606], [6.111, 11.038, 8.322], [1.183, 10.879, 5.611], [7.907, 9.338, 8.194], [2.518, 7.924, 5.417], [4.643, 3.79, 6.888], [10.849, 4.315, 4.151], [3.754, 9.941, 9.347], [2.43, 4.88, 6.226], [0.019, 0.377, 7.85], [7.044, 2.908, 7.467], [6.689, 3.045, 4.874], [0.243, 3.191, 8.541], [2.776, 3.679, 9.561], [10.808, 5.611, 1.721], [4.681, 8.324, 4.371], [9.369, 5.095, 8.436], [8.806, 0.442, 9.136], [6.801, 4.972, 3.077], [9.381, 2.774, 1.602], [7.062, 2.221, 0.51], [7.648, 10.829, 1.746], [8.089, 0.371, 6.564], [1.076, 6.616, 3.713], [10.815, 1.824, 3.687], [9.1, 10.885, 4.037], [10.37, 8.302, 8.125], [5.617, 4.618, 9.191], [1.701, 8.255, 9.142], [4.515, 4.534, 4.417]], "Si": [[5.593, 2.136, 1.174], [8.516, 7.549, 2.904], [7.761, 3.326, 6.042], [3.711, 2.43, 10.03], [8.977, 8.452, 7.342], [9.187, 5.746, 6.956], [10.173, 4.016, 9.279], [10.843, 5.744, 3.327], [1.118, 0.894, 6.741], [10.647, 1.902, 2.039], [8.334, 3.204, 0.411], [9.017, 10.452, 2.436], [7.674, 11.002, 8.093], [6.868, 5.634, 1.571], [5.846, 3.861, 3.76], [4.021, 4.938, 5.932], [8.196, 10.414, 5.326], [5.626, 3.443, 8.142], [6.072, 8.978, 3.863], [4.056, 7.96, 5.899], [0.141, 8.356, 9.507], [0.497, 5.934, 0.317], [3.028, 8.667, 10.029], [10.421, 0.268, 9.313], [10.637, 2.903, 4.926], [6.192, 10.307, 1.146]], "Y": [[2.498, 8.218, 3.01], [5.698, 8.834, 8.929], [4.06, 5.439, 10.583], [1.454, 10.951, 0.643]]}}, "structure_relaxed_by_dft": {"cubic_cell_side_angstrom": 11.003, "positions_angstrom": {"Mg": [[1.273, 6.403, 5.692], [0.363, 10.853, 3.945], [4.072, 0.147, 7.927], [1.94, 3.384, 7.469], [1.114, 2.748, 10.394]], "O": [[8.955, 3.059, 9.949], [10.822, 9.81, 10.025], [6.632, 10.15, 4.743], [9.302, 8.849, 2.461], [4.542, 6.514, 6.305], [1.05, 2.164, 1.401], [9.047, 9.139, 5.813], [10.953, 1.193, 10.413], [5.338, 2.733, 2.656], [4.449, 2.957, 0.262], [9.176, 2.63, 5.597], [2.508, 1.328, 7.399], [10.997, 4.563, 10.442], [4.804, 2.098, 8.765], [10.251, 0.248, 1.824], [6.33, 9.419, 10.804], [10.775, 7.182, 10.568], [5.162, 0.539, 1.109], [4.122, 7.387, 9.764], [9.428, 6.509, 3.703], [10.527, 6.007, 6.282], [1.53, 9.984, 2.71], [4.503, 9.107, 6.933], [8.171, 7.02, 7.136], [2.046, 5.943, 0.441], [7.234, 7.873, 3.923], [8.045, 4.838, 6.008], [5.353, 5.839, 1.136], [2.553, 8.864, 0.543], [7.773, 4.691, 0.582], [0.721, 2.395, 5.975], [5.565, 9.328, 2.354], [2.681, 1.242, 10.362], [7.753, 6.95, 1.608], [6.057, 10.959, 8.296], [1.142, 10.779, 5.598], [7.861, 9.289, 8.112], [2.451, 7.921, 5.414], [4.705, 3.853, 6.873], [10.823, 4.293, 4.125], [3.738, 9.863, 9.381], [2.458, 4.885, 6.2], [0.001, 0.38, 7.823], [7.052, 2.862, 7.45], [6.65, 2.951, 4.844], [0.23, 3.167, 8.457], [2.761, 3.656, 9.446], [10.717, 5.567, 1.71], [4.616, 8.335, 4.373], [9.263, 5.058, 8.368], [8.733, 0.429, 9.123], [6.854, 4.867, 3.04], [9.33, 2.77, 1.576], [6.984, 2.233, 0.539], [7.6, 10.787, 1.718], [8.036, 0.405, 6.536], [1.094, 6.586, 3.673], [10.779, 1.815, 3.649], [9.04, 10.9, 4.004], [10.31, 8.242, 8.064], [5.655, 4.565, 9.216], [1.698, 8.177, 9.099], [4.57, 4.609, 4.42]], "Si": [[5.51, 2.119, 1.181], [8.461, 7.512, 2.924], [7.727, 3.265, 6.004], [3.682, 2.389, 9.918], [8.931, 8.408, 7.259], [9.103, 5.699, 6.882], [10.075, 3.968, 9.193], [10.79, 5.717, 3.311], [1.112, 0.874, 6.714], [10.61, 1.91, 2.002], [8.271, 3.189, 0.39], [8.969, 10.425, 2.416], [7.616, 10.952, 8.059], [6.856, 5.594, 1.562], [5.835, 3.827, 3.748], [4.055, 4.992, 5.934], [8.151, 10.401, 5.287], [5.648, 3.419, 8.128], [6.022, 8.931, 3.846], [3.975, 8.014, 5.9], [0.134, 8.299, 9.45], [0.461, 5.872, 0.302], [3.018, 8.564, 10.011], [10.347, 0.272, 9.287], [10.61, 2.882, 4.891], [6.157, 10.237, 1.124]], "Y": [[2.505, 8.183, 2.949], [5.678, 8.754, 8.886], [4.043, 5.359, 10.559], [1.477, 10.885, 0.639]]}}, "run_times": ["melt and quench on the learned potential PET-MAD-S 1.6 (with VASP's single points, to correct its pressure), 6 runs (98 to 103 atoms): 7,668 to 8,229 s each on 4 vCPUs (AMD EPYC).", "r²SCAN+rVV10 relaxation in VASP, 6 runs (98 to 103 atoms): 301 to 908 s each on 16 vCPUs (AMD EPYC, Intel Xeon).", "r²SCAN response to a field in VASP, 4 runs (98 to 100 atoms): 1,310 to 2,576 s each on 16 vCPUs (AMD EPYC).", "r²SCAN response to a field in VASP (again, by damped steps, as the Born charges had missed their sum rule) (98 atoms): 2,973 s on 16 vCPUs (AMD EPYC).", "r²SCAN+rVV10 force constants in VASP, 4 runs (98 to 100 atoms): 659 to 841 s each on 16 vCPUs (AMD EPYC).", "r²SCAN+rVV10 elastic constants in VASP, 6 runs (98 to 103 atoms): 738 to 1,016 s each on 16 vCPUs (AMD EPYC, Intel Xeon).", "HSE06 levels in VASP, 4 runs (98 to 100 atoms): 100 to 191 s each on 16 vCPUs (AMD EPYC, Intel Xeon).", "r²SCAN optical spectrum in VASP, 4 runs (98 to 100 atoms): 357 to 880 s each on 16 vCPUs (AMD EPYC, Intel Xeon)."]}